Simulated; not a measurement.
{"formula": "V3Ru2Rh", "space_group": "P4/mmm", "property": "plasma frequency and Fermi velocity", "method": {"name": "r²SCAN", "program": "The DFT code and BoltzTraP2 26.3.1", "known_error": "In our tests on 28 metals, its plasma frequencies missed the measured ones by 13% in the median and were mostly too high, most of all in the magnets Fe and FeSn, at 1.7 and 2.6 times the measured."}, "notes": ["BoltzTraP2 interpolated the bands from 1496 irreducible k-points. The sums over the Fermi surface are at 300 K, without spin–orbit coupling. The plasma frequency is Drude's, unscreened. All electrons are taken to have one mean free path λ, which isn't calculated. Correlations that make electrons heavier are left out.", "These are the figures of the magnetic order that is given, and can change much with that order.", "The remaining notes are on the crystal's structure and ground state.", "r²SCAN can give a metal moments that are too large, or that the real one lacks, and can choose the wrong order."], "structure": {"cell": {"a": 3.011, "c": 9.007}, "sites": [["V", "1a", 0, 0, 0], ["V", "2g", 0, 0, 0.3293], ["Ru", "2h", 0.5, 0.5, 0.1641], ["Rh", "1d", 0.5, 0.5, 0.5]], "relaxed_in": "r²SCAN", "starting_structure": "a calculated one from the Alexandria database"}, "values": {"plasma_frequency_eV": 4.74, "rms_fermi_velocity_1e5_m_per_s": 3.17, "resistivity_times_mean_free_path_1e-16_ohm_m2": 8.34, "lowest_plasma_frequency_eV": 4.28, "highest_plasma_frequency_eV": 4.95, "resistivity_times_mean_free_path_along_best_axis_1e-16_ohm_m2": 7.57, "resistivity_times_mean_free_path_along_worst_axis_1e-16_ohm_m2": 10.5, "spin_polarisation_of_current_percent": 30}, "ground_state": {"method": "r²SCAN", "program": "dft", "energy_above_hull_meV_per_atom": 64, "magnetic_order": "ferromagnetic"}, "notes_on_the_results": {"notes": ["The plasma frequency is 4.95 eV in the ab plane and 4.28 along c, with a root mean square of 4.74.", "The resistivity times λ is 7.57 × 10⁻¹⁶ Ω m² in the ab plane and 10.5 along c, with a harmonic mean of 8.34.", "The mean plasma frequency is 3.82 eV for the majority spin and 2.80 eV for the minority spin, which add in squares. In these sums the two spins have 1.04 and 0.12 states per eV and atom, with root-mean-square velocities of 2.70 and 5.76 × 10⁵ m/s. With one relaxation time, the current's spin polarisation is 30%, in favour of the majority spin."]}, "run_times": {"this_property": ["r²SCAN single point with band energies (6 atoms, 1,024 k-points, bands at 98 k-points, spin-polarised): 24 s on 4 vCPUs (AMD EPYC).", "r²SCAN single point with band energies, 8 runs (6 atoms, 1,024 k-points, spin-polarised): from 11 s (bands at 499 k-points) to 19 s (bands at 320 k-points) on 16 vCPUs (AMD EPYC), summing to 2.0 min.", "BoltzTraP2, band interpolation and Boltzmann transport, 4 runs (6 atoms): from 8 s (15 bands, 98 irreducible k-points) to 27 s (17 bands, 1,496 irreducible k-points) on 4 vCPUs (AMD EPYC), summing to 56 s.", "Together these used 38 vCPU-minutes."]}}